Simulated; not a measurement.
{"formula": "RbGe3As3", "space_group": "Pnma", "property": "point defect", "of": {"defect": "Te on As's site", "site": ["As", "4c", 0.1156, 0.25, 0.4164]}, "method": {"name": "r²SCAN+rVV10 supercell at one k-point, searched from several starting structures in PBEsol, corrected for its size, and set against HSE06's band edges", "program": "VASP 6.6.1, with our DFT code for the band edges and the permittivity, and pydefect 0.10.1 for the correction"}, "notes": ["Charges from +1 to −1 were calculated, in a supercell of 84 atoms whose images lie 10.0 Å apart. There, at one mean-value k-point, away from Γ, VASP relaxed 14 defect structures with PBEsol, and then, with r²SCAN+rVV10, the best at each charge that the defect held. A relaxation stops, often at its first step in the second functional, once it is predicted to gain under 4 meV more in the first or 8 meV in the second, and that gain is counted. One that runs out of steps may have up to 50 meV left. The size correction (after Kumagai and Oba) uses a static permittivity of 9.3 to 14.5 by axis. Of three sites it is on the one that is lowest at a charge of +1, by 0.37 and 0.45 eV in PBEsol. Its other charges were started only there, and on another site its levels may differ.", "Only the nearest neighbours are listed, so longer bonds may be left out."], "caution": "The crystal's structure or ground state is in some doubt; see the notes after the results.", "structure": {"cell": {"a": 9.999, "b": 3.823, "c": 19.118}, "sites": [["Rb", "4c", 0.2265, 0.25, 0.0424], ["Ge", "4c", 0.0181, 0.25, 0.6336], ["Ge", "4c", 0.311, 0.25, 0.342], ["Ge", "4c", 0.4117, 0.25, 0.7446], ["As", "4c", 0.0409, 0.25, 0.8663], ["As", "4c", 0.1156, 0.25, 0.4164], ["As", "4c", 0.2406, 0.25, 0.2209]], "relaxed_in": "r²SCAN+rVV10", "starting_structure": "a calculated one from the Materials Project"}, "values": {"host_band_gap_eV": 1.22, "stable_charges": [1, -1], "further_charges_may_be_stable": true, "transition_levels": [{"charges": "+1/-1", "above_valence_band_eV": 0.85, "below_conduction_band_eV": 0.37}], "formation_energy_with_fermi_level_at_valence_band_top_eV": {"+1": 0.53, "0": 1.44, "-1": 2.23}, "formation_energy_with_fermi_level_in_mid_gap_eV": 1.14, "growth_for_these_energies": {"favours_the_defect": "most", "chemical_potentials_from_elements_at_0_K_eV": {"Te": -0.78, "As": -0.11}, "in_equilibrium_with": ["elemental Ge", "solid GeAs from the Materials Project", "solid Rb₃GeTe₃ (structure by analogy)"]}, "capture_of_a_carrier": {"charge_before": -1, "captures": "hole", "zero_phonon_line_eV": 0.79, "relaxation_energy_eV": 0.41, "mean_phonon_energy_meV": 11, "huang_rhys_factor": 37.5, "classical_barrier_to_nonradiative_capture_eV": 0.09, "emission_peak_if_radiative_eV": 0.38, "emission_width_at_300_K_eV": 0.35}}, "ground_state": {"method": "r²SCAN+rVV10", "program": "our DFT code", "energy_above_hull_meV_per_atom": 0, "magnetic_order": "none"}, "notes_on_the_results": {"notes": ["Aligned by the mean electrostatic potential, HSE06's valence-band top lies 0.09 eV below r²SCAN+rVV10's, and its conduction-band bottom 0.19 eV above r²SCAN+rVV10's, whose gap is 0.94 eV with the supercell's settings. Unless it is said below, a deep level stays put while those edges move, so its depth changes by that edge's shift.", "The level (+1/−1) takes more than one electron at once, but there the charge 0 lies 0.06 eV higher, so near that a negative U isn't shown.", "At a charge of +1, it has 3 Ge at 2.64 to 2.77 Å, where As had 3 Ge at 2.42 to 2.52 Å. At a charge of −1, it has 3 Ge at 2.69 to 3.21 Å, where As had 3 Ge at 2.42 to 2.52 Å, and lies 0.9 Å off the site.", "At a charge of −1 the defect can capture a hole from the valence-band top, which frees 0.79 eV. The atoms then move, by 9.6 amu^½ Å in mass-weighted distance, and give 0.41 eV to phonons, so the emission peaks at 0.38 eV. By the forces that set off that motion, the phonons' mean energy is 11 meV, and so the Huang–Rhys factor is 38. That makes the band 0.16 eV wide at half its height in the cold, and 0.35 eV at 300 K. The two states' parabolas cross 0.09 eV up, which is the classical barrier to capture without light. Any error in HSE06's gap passes into these energies. This capture is at the level (0/−1), 0.79 eV above the valence-band top and 0.43 eV below the conduction-band bottom. That isn't among the levels above, since the state at a charge of 0 misses being stable by 0.06 eV where it comes nearest. In that state, with one unpaired electron and 47% of the atoms' spin on one Ge and one Te, it has 3 Ge at 2.72 to 2.84 Å, where As had 3 Ge at 2.42 to 2.52 Å, and lies 0.4 Å off the site. Stiff modes rule the phonons' mean energy, so the Huang–Rhys factor is a lower bound. In our tests in GaN, this method's emission peaks were 0.15 to 0.9 eV too low.", "The remaining notes are on the crystal's structure and ground state.", "At its size, the gap in r²SCAN+rVV10 is typically 20 to 40% too narrow, by our tests, and can be under half the real one."], "on_the_method": {"known_error": "Twenty donors' levels were 0.15 eV from measured ones on average, but the seven deeper than 0.1 eV were 0.4 off and the worst 1.4; formation energies were 0.5 eV off for Schottky and Frenkel pairs, nearly all in halides, and a like calculation of neutral oxygen vacancies was 0.8 eV off."}}, "run_times": {"this_property": ["Our DFT code, r²SCAN single point (28 atoms, 12 k-points): 31 s on 4 vCPUs (Intel Xeon Platinum 8488C).", "Our DFT code, r²SCAN single point (28 atoms, 72 k-points): 12 s on 16 vCPUs (AMD EPYC).", "Our DFT code, r²SCAN single point with band energies, 2 runs (28 atoms): 16 s (32 k-points, bands at 4 k-points) and 25 s (12 k-points, bands at 46 k-points) on 16 vCPUs (AMD EPYC).", "Our DFT code, r²SCAN single point with band energies, 2 runs (28 atoms, 12 k-points): 27 s (bands at 15 k-points) and 34 s (bands at 7 k-points) on 4 vCPUs (Intel Xeon 6975P-C).", "Our DFT code, HSE06 single point with band energies (28 atoms, 18 k-points, bands at 4 k-points): 6.1 min on 32 vCPUs (AMD EPYC).", "Our DFT code, r²SCAN DFPT Γ-point phonons, permittivity and Born charges with their ground state (28 atoms, 32 k-points, 216-point k-mesh for the density and further k-points of its own for the field's response): 5.0 min on 32 vCPUs (AMD EPYC).", "pydefect, finite-size charge corrections, 14 runs: 2 to 4 s each on 4 vCPUs (AMD EPYC), summing to 41 s.", "Its runs, timed or not, include those on the perfect crystal, and any on an element, but not those behind its hull of competing phases."]}}